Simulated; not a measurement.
{"formula": "ZnAlPS", "space_group": "R3m", "property": "spin–orbit splittings at the band edges", "method": {"name": "r²SCAN with spin–orbit coupling", "program": "dft", "known_error": "In our tests on 11 semiconductors with no atom heavier than tellurium, r²SCAN's split-off energies were typically 5% under the measured ones (in Carrier and Wei, arXiv:cond-mat/0403409), while its gaps are usually too narrow, and its spin splittings have had only one test against measurement (Sakano et al., arXiv:1205.3005)."}, "notes": ["The bands, and so the gap, were made self-consistent with spin–orbit coupling, with no atom moved.", "Coordinates of k are in the reciprocal axes of the conventional cell.", "The remaining notes are on the crystal's structure and ground state.", "The gap in r²SCAN is typically 20 to 30% too narrow, by our tests."], "values": {"r²SCAN_gap_without_the_coupling_eV": 2.56, "r²SCAN_gap_with_the_coupling_eV": 2.54, "valence_top_at": "Γ", "conduction_bottom_at": "zone-boundary point k = (0, 0.5, 1)", "valence_spin_splitting_meV": 0, "valence_spin_splitting_coefficient_α_eV_Å": "under 0.05", "conduction_spin_splitting_meV": 0, "conduction_spin_splitting_coefficient_α_eV_Å": "under 0.05"}, "structure": {"cell": {"a": 3.847, "c": 18.768}, "sites": [["Zn", "3a", 0, 0, 0], ["Al", "3a", 0, 0, 0.4977], ["P", "3a", 0, 0, 0.1243], ["S", "3a", 0, 0, 0.6207]], "relaxed_in": "r²SCAN", "starting_structure": "a calculated one, made by putting other elements into a structure from the Materials Project or the Crystallography Open Database and relaxing it with the learned potential PET-OMat"}, "ground_state": {"method": "r²SCAN", "program": "dft", "energy_above_hull_meV_per_atom": 0, "magnetic_order": "none"}, "notes_on_the_results": {"notes": ["Without the coupling, the valence edge at Γ has three levels within 273 meV. With it, the second pair of levels there lies 38 meV lower than the first, and the third 294 meV lower. The closest fit to one threefold level has a split-off energy of 54 meV. That doesn't count as a value, since unrelated levels can fit an energy so far under their spread by chance.", "Without the coupling, the conduction edge isn't a threefold level that lies clear of the other bands, so it gets no split-off energy.", "Spins at the valence edge: the band's two branches lie within 1 meV of each other. Near Γ they have no splitting that is linear in k, or one with a coefficient under 0.05 eV Å.", "Spins at the conduction edge: the band's two branches lie within 1 meV of each other. Near the zone-boundary point k = (0, 0.5, 1) they have no splitting that is linear in k, or one with a coefficient under 0.05 eV Å."]}, "run_times": {"this_property": ["r²SCAN+SOC single point with band energies (4 atoms, 108 k-points, with a search for the band edges): 36 s on 4 vCPUs (AMD EPYC)."]}}